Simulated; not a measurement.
{"formula": "Ti6WZn5", "space_group": "Cmmm", "property": "Bader charges", "method": {"name": "r²SCAN, with Bader's analysis of the density", "program": "our DFT code", "known_error": "In our tests on over 100 crystals, our DFT code's and VASP's mean charges of an element differed by 0.01 e in the median, and by about 0.3 e at most, in perchlorates, where our DFT code's match a calculation with all the electrons."}, "notes": ["Sites are numbered by element in the order of the structure's list, and are given only where an element's atoms differ by 0.05 e or more.", "A Bader charge is not an oxidation state: in a salt it's usually smaller, and in an alloy it also counts how the atoms share the space.", "Our own script averages the atoms' charges, and gives any maximum of the density on a bond between two like atoms of a non-metal or metalloid to those atoms.", "Electrons between the atoms, as in an electride, count as an atom's unless the density has a maximum there.", "The values leave out spin–orbit coupling."], "caution": "The crystal's structure or ground state is in some doubt; see the notes after the results.", "structure": {"cell": {"a": 4.454, "b": 13.332, "c": 6.23}, "sites": [["Ti", "4k", 0, 0, 0.2496], ["Ti", "8n", 0, 0.3346, 0.2465], ["W", "2b", 0.5, 0, 0], ["Zn", "2c", 0.5, 0, 0.5], ["Zn", "4i", 0, 0.1624, 0], ["Zn", "4j", 0, 0.1684, 0.5]], "relaxed_in": "r²SCAN", "starting_structure": "a calculated one from the Alexandria database"}, "values": {"mean_charges_e": {"Ti": 1.16, "W": -1.73, "Zn": -1.05}, "charges_of_unlike_sites_e": {"Zn1": -0.99, "Zn2": -0.99, "Zn3": -1.13}, "mean_basin_volumes_Å3": {"Ti": 11.5, "W": 24.3, "Zn": 18.4}}, "ground_state": {"method": "r²SCAN", "program": "our DFT code", "energy_above_hull_meV_per_atom": 20, "magnetic_order": "antiferromagnetic", "kind_of_order_is_decided_in_this_method": false}, "notes_on_the_results": {"notes": ["The remaining notes are on the crystal's structure and ground state.", "The magnetic order is undecided, since the lowest states are too close to rank with confidence. DFT often gives a metal weak moments that the real one lacks, so this one's may not be real."]}, "run_times": {"this_property": ["Our DFT code, r²SCAN single point with Bader charges (24 atoms, 240 k-points, spin-polarised): 1.9 min on 16 vCPUs (AMD EPYC)."]}}